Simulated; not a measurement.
{"formula": "NbNiGa", "space_group": "F-43m", "property": "relaxed structure and formation energy", "method": {"name": "r²SCAN", "program": "dft", "known_error": "On alloys and other crystals with few anions or none in our tests, it missed measured formation enthalpies by 0.05 eV per atom and volumes by 1.5% on average. Its competing phases and elements may have used one too. Put on one zero, their energies agreed within 0.13 meV per atom in nine of ten, but about one magnetic run in fifty ended in another state."}, "notes": ["A learned potential took the relaxation's first steps, and DFT finished it. No distortion of lower symmetry was looked for, except any that an order of spins or orbitals brings, so the crystal may be unstable against one.", "The hull is built from a list of measured and predicted phases of these elements, in the same method. Most of those were relaxed by a learned potential and then loosely by DFT, which in a few left the potential's cell as it was.", "In our tests the cohesive energies of 22 transition metals missed by 0.4 eV per atom on average, and a compound carries its elements' errors in proportion.", "The formation energy is relative to bcc Nb, ferromagnetic fcc Ni and α-Ga.", "In an intermetallic compound, boride, carbide or silicide of a transition metal, the gap in r²SCAN can be too wide as well as too narrow."], "caution": "Some of these results are doubtful; see the notes after them.", "values": {"formation_energy_eV_per_atom": -0.438, "energy_above_hull_meV_per_atom": 0, "cohesive_energy_eV_per_atom": 5.08, "band_gap_eV": 0.33, "gap_is_direct": true, "least_direct_gap_eV": 0.33, "density_g_per_cm3": 7.9, "volume_Å3_per_atom": 15.51, "magnetic_order": "none", "dimensions_of_bonding": 3, "is_polar": false, "nearest_neighbours_Å": {"Nb–Ni": 2.47, "Ni–Ga": 2.47}, "neighbours": {"Nb": "4 Ni at 2.47 Å and 6 Ga at 2.85 Å", "Ni": "4 Nb at 2.47 Å and 4 Ga at 2.47 Å", "Ga": "4 Ni at 2.47 Å and 6 Nb at 2.85 Å"}, "lowest_mixture_of_other_formulas": [{"formula": "Ni2NbGa", "space_group": "P6_3/mmc", "share_of_atoms": 0.593, "formation_energy_eV_per_atom": -0.4, "structure_is_from": "Alexandria"}, {"formula": "Nb2NiGa3", "space_group": "P6_3/mmc", "share_of_atoms": 0.222, "formation_energy_eV_per_atom": -0.478, "structure_is_from": "Alexandria"}, {"formula": "Nb3Ga2", "space_group": "P4/mbm", "share_of_atoms": 0.185, "formation_energy_eV_per_atom": -0.449, "structure_is_from": "the Materials Project"}], "energy_above_that_mixture_meV_per_atom": -11}, "structure": {"cell": {"a": 5.71}, "sites": [["Nb", "4a", 0, 0, 0], ["Ni", "4c", 0.25, 0.25, 0.25], ["Ga", "4b", 0.5, 0.5, 0.5]], "relaxed_in": "r²SCAN", "before_relaxation": {"source": "a calculated one from the Alexandria database", "space_group": "F-43m", "cell": {"a": 5.764}, "sites": [["Nb", "4a", 0, 0, 0], ["Ni", "4c", 0.25, 0.25, 0.25], ["Ga", "4b", 0.5, 0.5, 0.5]]}}, "notes_on_the_results": {"notes": ["With a gap as narrow as this crystal's, r²SCAN can put the wrong valley lowest, as it does in Ge.", "Another structure of this formula, one from our own calculations in space group Cmcm, lies 15 meV per atom above the crystal.", "The relaxed crystal is itself among the listed phases, one from Alexandria.", "No moments survive from a start with parallel spins.", "The band gap is direct, at X."]}, "run_times": {"relaxation_and_ground_state": ["The learned potential PET-OMat, first guess at the structure, which DFT may not use (3 atoms): 7 s on 4 vCPUs (Intel Xeon).", "r²SCAN single point, 3 runs (3 atoms): from 3 s (1,024 k-points) to 5 s (9×9×9 k-mesh) on 4 vCPUs (AMD EPYC), summing to 13 s.", "r²SCAN relaxation (3 atoms, 7×7×7 k-mesh, 5 steps): 7 s on 4 vCPUs (AMD EPYC).", "r²SCAN single point with band energies, 3 runs (3 atoms, 8×8×8 k-mesh): from 5 s (bands at 11 k-points) to 7 s (bands at 97 k-points) on 4 vCPUs (AMD EPYC), summing to 18 s.", "Together these used 3.0 vCPU-minutes."]}}